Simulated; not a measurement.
{"formula": "CrN", "space_group": "Cmcm", "property": "electric field gradients and quadrupole couplings", "method": {"name": "r²SCAN", "program": "dft", "known_error": "In our tests on 74 crystals, none a known magnet or with a U, 83 quadrupole couplings lay typically 10% from the measured ones, but small ones can be far off, and in four salts with nearly degenerate d orbitals Fe's Mössbauer splittings were mostly 1.6 to 3 times too large."}, "notes": ["The gradients are for atoms at rest. Vzz is the tensor's principal value of largest size. A coupling is the size of eQVzz/h, for the isotope's tabulated quadrupole moment Q (Stone, IAEA, INDC(NDS)-0833, 2021).", "The gradients are those of the magnetic state, whose order, uneven filling of the orbitals or slight distortion can give a site a gradient or an asymmetry that the structure's symmetry forbids. Where it makes a site's atoms differ, the largest is given. An NQR line leaves out the hyperfine field of that order, which would split it.", "The remaining notes are on the crystal's structure and ground state.", "The crystal's structure is within 0.1 Å of space group P6_3/mmc.", "r²SCAN can choose the wrong magnetic order, or give one to a crystal that really has none."], "caution": "The crystal's structure or ground state is in some doubt; see the notes after the results.", "values": {"sites": {"Cr": {"Vzz_1e21_V_per_m2": -2.08, "asymmetry": 0.45, "isotope": "53Cr", "quadrupole_coupling_size_MHz": 7.55, "highest_NQR_line_MHz": 3.9}, "N": {"Vzz_1e21_V_per_m2": 0.67, "asymmetry": 0.29, "Vzz_axis": "along c", "isotope": "14N", "quadrupole_coupling_size_MHz": 0.33, "highest_NQR_line_MHz": 0.271}}}, "structure": {"cell": {"a": 2.844, "b": 4.992, "c": 4.983}, "sites": [["Cr", "4a", 0, 0, 0], ["N", "4c", 0, 0.3297, 0.25]], "relaxed_in": "r²SCAN", "starting_structure": "a calculated one from the Open Quantum Materials Database"}, "ground_state": {"method": "r²SCAN", "program": "dft", "energy_above_hull_meV_per_atom": 22, "magnetic_order": "antiferromagnetic"}, "notes_on_the_results": {"notes": ["By Löwdin's projections, N's p orbital along the axis of Vzz holds 1.44 electrons, and the two across it 1.44 each on average. These counts move charge from anions to cations, so they compare only between sites with like neighbours, and to about 0.03 electron. In our tests an imbalance of under 0.2 electron followed the gradient poorly.", "The remaining notes are on the crystal's structure and ground state.", "The crystal's relaxation began in space group Pnma with 8 atoms in the primitive cell, and ended within 0.03 Å of the higher symmetry of space group Cmcm.", "The crystal lies 22 meV per atom above another structure of this formula, a measured one (COD 9016422) in space group Fm-3m.", "In its magnetic order, a distortion shifts atoms by up to 0.06 Å, which is averaged out in the structure that is given.", "Without a U, the gap in r²SCAN of a compound with moments on an open d shell can be several times too narrow."]}, "run_times": {"this_property": ["r²SCAN single point with electric field gradients (16 atoms, 256 k-points, spin-polarised): 16 s on 16 vCPUs (AMD EPYC).", "r²SCAN single point (16 atoms, 256 k-points, spin-polarised): 19 s on 16 vCPUs (AMD EPYC).", "Together these used 9.3 vCPU-minutes."]}}